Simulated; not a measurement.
{"formula": "DyRhGe", "space_group": "Pnma", "property": "Bader charges", "method": {"name": "r²SCAN, with Bader's analysis of the density", "program": "our DFT code", "known_error": "In our tests on ten compounds of lanthanides with 4f in the core, our DFT code's charge on the lanthanide was 0.03 to 0.08 e higher than VASP's, and no other element's differed by more."}, "notes": ["A Bader charge is not an oxidation state: in a salt it's usually smaller, and in an alloy it also counts how the atoms share the space.", "Our own script averages the atoms' charges, and gives any maximum of the density on a bond between two like atoms of a non-metal or metalloid to those atoms.", "Electrons between the atoms, as in an electride, count as an atom's unless the density has a maximum there.", "The remaining notes are on the crystal's structure and ground state.", "Dy is calculated as trivalent, with its 4f electrons held in the core, so their moment and levels are left out. Its PAW file is pslibrary's, regenerated with an added f projector that was set by agreement with VASP."], "structure": {"cell": {"a": 6.914, "b": 4.294, "c": 7.5}, "sites": [["Dy", "4c", 0.001, 0.25, 0.1961], ["Rh", "4c", 0.1547, 0.25, 0.5685], ["Ge", "4c", 0.2896, 0.25, 0.8961]], "relaxed_in": "r²SCAN", "starting_structure": "a calculated one from the Materials Project"}, "values": {"mean_charges_e": {"Dy": 1.57, "Rh": -1.04, "Ge": -0.53}, "mean_basin_volumes_Å3": {"Dy": 16.1, "Rh": 20.9, "Ge": 18.7}}, "ground_state": {"method": "r²SCAN", "program": "our DFT code", "energy_above_hull_meV_per_atom": 0, "magnetic_order_without_4f_moments": "none"}, "run_times": {"this_property": ["Our DFT code, r²SCAN single point with Bader charges (12 atoms, 400 k-points): 20 s on 16 vCPUs (AMD EPYC)."]}}